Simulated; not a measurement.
{"formula": "NbPt5Cu", "space_group": "P4/mmm", "property": "optical response and colour of a metal", "method": {"name": "r²SCAN", "program": "dft", "known_error": "In our tests on 21 metals, its reflectance near 633 nm missed the measured one by 4 percentage points in the median, but by 19 to 28 in copper, TiN and AuAl₂, and in an earlier test by 38 in VN."}, "notes": ["The spectrum is that of independent particles, without local fields or spin–orbit coupling. The free electrons' damping isn't calculated, but taken as 0.1 eV. The transitions between bands are smeared by 0.1 eV, and their lifetimes, which would smooth peaks and dips, are left out.", "A reflectance is a flat surface's at normal incidence, and the colour is that of its mirror reflection in daylight. They and ε are means over polarisations. The film is free-standing and has that mean ε, and the sunlight is AM1.5G. The sphere is far smaller than the wavelength, and a value for a range is a mean over photon energy. The dip is the lowest clear local minimum from 390 to 750 nm, and its place is only rough.", "The lowest plasmon is taken as the first energy at which ε₁ rises through zero with an ε₂ under 2, or under 5 if that zero is sharp."], "values": {"unscreened_plasma_energy_of_free_electrons_eV": 4.36, "least_unscreened_plasma_energy_over_polarisations_eV": 3.8, "polarisation_of_plasmon_and_onset": "across c", "lowest_plasmon_eV": null, "interband_onset_eV": null, "reflectance_percent": {"450 nm": 65, "550 nm": 60, "633 nm": 55, "650 nm": 54}, "permittivity_at_633_nm": {"ε1": 20, "ε2": 29}, "dip_in_reflectance": {"wavelength_nm": 690, "reflectance_percent": 53}, "interband_ε2": {"0.5 eV": 37, "0.75 eV": 29, "1 eV": 29, "1.25 eV": 30, "1.5 eV": 28, "2 eV": 31, "3 eV": 31, "5 eV": 6.8}, "colour_CIELAB": {"L*": 82, "a*": -1, "b*": -5, "C*": 5}, "sunlight_absorbed_by_an_opaque_piece_percent": 41, "daylight_through_a_10_nm_film_percent": 10, "width_of_hyperbolic_range_eV": 0.0, "absorption_of_a_small_sphere_in_water_um2_per_um3": {"400 to 700 nm": 6.3, "700 to 1350 nm": 3.7}, "mean_interband_ε2_from_800_to_2500_nm": 30}, "structure": {"cell": {"a": 3.97, "c": 6.964}, "sites": [["Nb", "1a", 0, 0, 0], ["Pt", "1c", 0.5, 0.5, 0], ["Pt", "4i", 0, 0.5, 0.2746], ["Cu", "1d", 0.5, 0.5, 0.5]], "relaxed_in": "r²SCAN", "starting_structure": "a calculated one from the Alexandria database"}, "ground_state": {"method": "r²SCAN", "program": "dft", "energy_above_hull_meV_per_atom": 77, "magnetic_order": "none"}, "notes_on_the_results": {"notes": ["The free electrons' plasma energy is 4.36 eV (4.6 across c and 3.8 along c). The plasmon is given for light polarised across c, where the crystal conducts best. That polarisation's ε₁ first rises through zero at 0.84 eV, but with an ε₂ of 25 that is too damped to count as a plasmon. That polarisation has no plasmon up to 24 eV.", "Up to 8 eV, the mean ε₂ of the transitions between bands has a local peak of 41 at 2.5 eV. For light polarised across c, the ε₂ of the transitions between bands is already over 1 at 0.3 eV, the lowest energy that is looked at, so no onset is given.", "The absorption of a small sphere of it in water has no strong, clear peak between 0.5 and 5 eV, but rises to 74 μm² per μm³ by 5 eV. The sphere's plasmon needs ε₁ near −3.5 and a small ε₂.", "From 0.61 eV to 0.83 eV, ε₁ is negative for one polarisation and positive for another, and that is the widest of several such stretches. But to count as hyperbolic it has to be larger in size than ε₂ in both, and no such range is 0.05 eV wide. Within that stretch it comes nearest at 0.76 eV, where ε is −11 + 28i across c and 13 + 42i along c."]}, "run_times": {"this_property": ["r²SCAN single point with independent-particle optics (7 atoms, 512 k-points, 126 bands, k·p interpolation between the k-points): 2.1 min on 4 vCPUs (Intel Xeon)."]}}